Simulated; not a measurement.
{"formula": "NaSc(SeO3)2", "space_group": "Pnma", "property": "relaxed structure and formation energy", "method": {"name": "r²SCAN", "program": "dft", "known_error": "On oxides and halides in our tests, it missed measured formation enthalpies by 0.07 eV per atom and volumes by 1% on average. Its competing phases and elements may have used any of our builds. Put on one zero, their energies agreed within 0.13 meV per atom in nine of ten, but about one magnetic run in fifty ended in another state."}, "notes": ["A learned potential took the relaxation's first steps, and DFT finished it. No distortion of lower symmetry was looked for, except any that an order of spins or orbitals brings, so the crystal may be unstable against one.", "The hull is built from a list of measured and predicted phases of these elements, in the same method. Most of those were relaxed by a learned potential and then loosely by DFT, which in a few left the potential's cell as it was.", "In our tests the cohesive energies of 22 transition metals missed by 0.4 eV per atom on average, and a compound carries its elements' errors in proportion.", "A label such as Se1 counts that element's sites, in the structure's order.", "The formation energy is relative to bcc Na, hcp Sc (ferromagnetic in r²SCAN, unlike the real metal; the moments lower that metal by about 40 meV per Sc atom), trigonal Se and O₂ molecules.", "Our list of phases has no other structure of this formula, so none was compared.", "The gap in r²SCAN is typically 20 to 30% too narrow, by our tests."], "structure": {"cell": {"a": 12.793, "b": 5.497, "c": 8.149}, "sites": [["Na", "4c", 0.1073, 0.25, 0.0129], ["Sc", "4c", 0.4008, 0.25, 0.2008], ["Se", "4c", 0.2081, 0.25, 0.4952], ["Se", "4c", 0.4293, 0.25, 0.7826], ["O", "4c", 0.336, 0.25, 0.4383], ["O", "4c", 0.476, 0.25, 0.9766], ["O", "8d", 0.0037, 0.5131, 0.1974], ["O", "8d", 0.2102, 0.0079, 0.625]], "relaxed_in": "r²SCAN", "before_relaxation": {"source": "a measured one from the Crystallography Open Database", "space_group": "Pnma", "cell": {"a": 12.807, "b": 5.465, "c": 8.141}, "sites": [["Na", "4c", 0.1139, 0.25, 0.0119], ["Sc", "4c", 0.4001, 0.25, 0.1999], ["Se", "4c", 0.2076, 0.25, 0.4948], ["Se", "4c", 0.4312, 0.25, 0.7818], ["O", "4c", 0.3338, 0.25, 0.4359], ["O", "4c", 0.4751, 0.25, 0.9762], ["O", "8d", 0.0029, 0.5123, 0.1993], ["O", "8d", 0.2102, 0.0089, 0.6233]]}}, "values": {"formation_energy_eV_per_atom": -1.862, "energy_above_hull_meV_per_atom": 0, "cohesive_energy_eV_per_atom": 4.58, "band_gap_eV": 4.32, "gap_is_direct": false, "least_direct_gap_eV": 4.37, "density_g_per_cm3": 3.73, "volume_Å3_per_atom": 14.33, "magnetic_order": "none", "dimensions_of_bonding": 3, "is_polar": false, "nearest_neighbours_Å": {"Se–O": 1.69, "Sc–O": 2.06, "Na–O": 2.47}, "neighbours": {"Na": "8 O at 2.47 to 2.91 Å", "Sc": "6 O at 2.06 to 2.12 Å [ScO₆ octahedron, angles 83 to 94°]", "Se1 and Se2": "3 O at 1.69 to 1.71 Å [SeO₃ trigonal pyramid]", "O1": "1 Se at 1.70 Å, 1 Sc at 2.11 Å (Se–O–Sc 129°) and 2 Na at 2.91 Å", "O2": "1 Se at 1.69 Å and 1 Sc at 2.06 Å (Se–O–Sc 131°)", "O3": "1 Se at 1.71 Å, 1 Sc at 2.12 Å (Se–O–Sc 132°) and 2 Na at 2.47 and 2.58 Å", "O4": "1 Se at 1.70 Å, 1 Sc at 2.10 Å (Se–O–Sc 134°) and 1 Na at 2.88 Å"}, "shortest_distances_of_other_pairs_Å": {"Na–Sc": 3.53, "Na–Na": 3.89}, "lowest_mixture_of_other_formulas": [{"formula": "Sc2(SeO3)3", "space_group": "P6_3/m", "share_of_atoms": 0.7, "formation_energy_eV_per_atom": -1.937, "structure_is_from": "the Materials Project"}, {"formula": "Na2SeO3", "space_group": "P2_1/c", "share_of_atoms": 0.3, "formation_energy_eV_per_atom": -1.573, "structure_is_from": "the Materials Project"}], "energy_above_that_mixture_meV_per_atom": -34}, "measured": ["Measured at 298 K: a = 12.807 Å, b = 5.465 Å and c = 8.141 Å (Song and Ok, Inorganic Chemistry, 2015; COD 4342919). The relaxed volume is 0.6% larger. In the measured cell, the relaxed fractional coordinates put every atom within 0.09 Å of its measured place.", "Measured: optical gap 5.5 eV (298 K, UV-vis diffuse reflectance).", "Measured: volume 14.24 Å³/atom (298 K, diffraction)."], "notes_on_the_results": {"notes": ["Through its 8 O, Na shares edges with 2 Na, 4 Sc and 3 Se, and corners with 2 Na and 2 Se. Through its 6 O, Sc shares edges with 4 Na, and corners with 6 Se. Through its 3 O, Se1 shares edges with 2 Na, and corners with 3 Sc. Through its 3 O, Se2 shares an edge with 1 Na, and corners with 2 Na and 3 Sc.", "The relaxed crystal is itself among the listed phases, one from the Materials Project, and the Materials Project or the COD lists a sample in its space group.", "No moments survive from a start with parallel spins.", "The band gap is indirect, from Γ to the zone-boundary point k = (0, 0, 0.5). The least direct gap lies at Γ. Here k is in the reciprocal axes of the conventional cell."]}, "run_times": {"relaxation_and_ground_state": ["The learned potential PET-MAD, first guess at the structure, which DFT may not use (40 atoms): 17 s on 4 vCPUs (AMD EPYC).", "r²SCAN single point, 2 runs (40 atoms): 11 s (105 k-points) and 19 s (24 k-points, spin-polarised) on 16 vCPUs (AMD EPYC).", "r²SCAN relaxation (40 atoms, 24 k-points, 5 steps): 22 s on 16 vCPUs (AMD EPYC).", "r²SCAN single point with band energies, 3 runs (40 atoms, 24 k-points): from 11 s (bands at 13 k-points) to 24 s (bands at 59 k-points) on 16 vCPUs (AMD EPYC), summing to 51 s.", "Together these used 29 vCPU-minutes."]}}